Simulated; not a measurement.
{"formula": "MgTiO3", "space_group": "P-1", "property": "spin–orbit splittings at the band edges", "method": {"name": "r²SCAN with spin–orbit coupling", "program": "dft", "known_error": "In our tests on 11 semiconductors with no atom heavier than tellurium, r²SCAN's split-off energies were typically 5% under the measured ones (in Carrier and Wei, arXiv:cond-mat/0403409), while its gaps are usually too narrow, and its spin splittings have had only one test against measurement (Sakano et al., arXiv:1205.3005)."}, "notes": ["The bands, and so the gap, were made self-consistent with spin–orbit coupling, with no atom moved.", "The crystal has an inversion, which with time reversal keeps every level twofold, so no band's spins are split.", "Coordinates of k are in the reciprocal axes of the conventional cell.", "The remaining notes are on the crystal's structure and ground state.", "In a wide-gap oxide of Ti, V, Nb, Ta, Mo or W, the gap in r²SCAN is typically 0 to 15% below the measured edge of absorption, by our tests."], "caution": "The crystal's structure or ground state is in some doubt; see the notes after the results.", "structure": {"cell": {"a": 5.421, "b": 5.466, "c": 5.714, "alpha": 64.89, "beta": 70.92, "gamma": 71.89}, "sites": [["Mg", "2i", 0.0772, 0.451, 0.2457], ["Ti", "2i", 0.4127, 0.7496, 0.5756], ["O", "2i", 0.1643, 0.6852, 0.8716], ["O", "2i", 0.267, 0.5415, 0.4539], ["O", "2i", 0.3466, 0.1049, 0.3417]], "relaxed_in": "r²SCAN", "starting_structure": "a calculated one from the Alexandria database"}, "values": {"r²SCAN_gap_without_the_coupling_eV": 3.97, "r²SCAN_gap_with_the_coupling_eV": 3.97, "valence_top_at": "Γ", "conduction_bottom_at": "near k = (0.21, 0.17, 0.21)", "valence_spin_splitting_meV": 0, "valence_spin_splitting_coefficient_α_eV_Å": 0, "conduction_spin_splitting_meV": 0, "conduction_spin_splitting_coefficient_α_eV_Å": 0}, "measured": ["Measured on MgTiO3 (geikielite, R-3): band gap 3.7 eV.", "Measured on MgTiO3 (R-3): band gap 3.7 eV (298 K)."], "ground_state": {"method": "r²SCAN", "program": "dft", "energy_above_hull_meV_per_atom": 134, "magnetic_order": "none"}, "notes_on_the_results": {"notes": ["Without the coupling, neither edge is a threefold level that lies clear of the other bands, so no split-off energy is given.", "The remaining notes are on the crystal's structure and ground state.", "The crystal lies 134 meV per atom above another structure of this formula, a measured one (COD 9003758) in space group R-3."]}, "run_times": {"this_property": ["r²SCAN+SOC single point with band energies (10 atoms, 80 k-points, with a search for the band edges over many further k-points): 10 s on 16 vCPUs (AMD EPYC)."]}}